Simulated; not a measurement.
{"formula": "Ti4MoIn3", "space_group": "P4/mmm", "property": "Bader charges", "method": {"name": "r²SCAN, with Bader's analysis of the density", "program": "our DFT code", "known_error": "In our tests on over 100 crystals, our DFT code's and VASP's mean charges of an element differed by 0.01 e in the median, and by about 0.3 e at most, in perchlorates, where our DFT code's match a calculation with all the electrons."}, "notes": ["Sites are numbered by element in the order of the structure's list, and are given only where an element's atoms differ by 0.05 e or more.", "A Bader charge is not an oxidation state: in a salt it's usually smaller, and in an alloy it also counts how the atoms share the space.", "Our own script averages the atoms' charges, and gives any maximum of the density on a bond between two like atoms of a non-metal or metalloid to those atoms.", "Electrons between the atoms, as in an electride, count as an atom's unless the density has a maximum there."], "caution": "The crystal's structure or ground state is in some doubt; see the notes after the results.", "structure": {"cell": {"a": 3.214, "c": 14.18}, "sites": [["Ti", "2g", 0, 0, 0.0991], ["Ti", "2g", 0, 0, 0.3651], ["Mo", "1c", 0.5, 0.5, 0], ["In", "1d", 0.5, 0.5, 0.5], ["In", "2h", 0.5, 0.5, 0.2321]], "relaxed_in": "r²SCAN", "starting_structure": "a calculated one from the Alexandria database"}, "values": {"mean_charges_e": {"Ti": 0.97, "Mo": -1.25, "In": -0.87}, "charges_of_unlike_sites_e": {"Ti1": 1.04, "Ti2": 0.89}, "mean_basin_volumes_Å3": {"Ti": 12.8, "Mo": 21.2, "In": 24.8}}, "ground_state": {"method": "r²SCAN", "program": "our DFT code", "energy_above_hull_meV_per_atom": 40, "magnetic_order": "antiferromagnetic"}, "notes_on_the_results": {"notes": ["The remaining notes are on the crystal's structure and ground state.", "Only some starts reach its moments, and DFT often gives such a metal moments that the real one lacks, so this one's may not be real."]}, "run_times": {"this_property": ["Our DFT code, r²SCAN single point with Bader charges (16 atoms, 324 k-points, spin-polarised): 40 s on 16 vCPUs (AMD EPYC)."]}}